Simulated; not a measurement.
{"formula": "Y2MgSe3", "space_group": "I4/mmm", "property": "relaxed structure and formation energy", "method": {"name": "r²SCAN", "program": "dft", "known_error": "On compounds other than oxides and halides in our tests, it missed measured formation enthalpies by 0.06 eV per atom and volumes by 1.6% on average. Its competing phases and elements may have used any of our builds. Put on one zero, their energies agreed within 0.13 meV per atom in nine of ten, but about one magnetic run in fifty ended in another state."}, "notes": ["A learned potential took the relaxation's first steps, and DFT finished it. No distortion of lower symmetry was looked for, except any that an order of spins or orbitals brings, so the crystal may be unstable against one.", "The hull is built from a list of measured and predicted phases of these elements, in the same method. Most of those were relaxed by a learned potential and then loosely by DFT, which in a few left the potential's cell as it was.", "In our tests the cohesive energies of 22 transition metals missed by 0.4 eV per atom on average, and a compound carries its elements' errors in proportion.", "The states at the Fermi level are averaged over about 0.1 eV.", "A label such as Se1 counts that element's sites, in the structure's order.", "The formation energy is relative to hcp Y (ferromagnetic in r²SCAN, unlike the real metal; the moments lower that metal by about 40 meV per Y atom), hcp Mg and trigonal Se.", "Our list of phases has no other structure of this formula, so none was compared."], "structure": {"cell": {"a": 3.992, "c": 17.302}, "sites": [["Y", "4e", 0, 0, 0.3243], ["Mg", "2a", 0, 0, 0], ["Se", "2b", 0, 0, 0.5], ["Se", "4e", 0, 0, 0.1558]], "relaxed_in": "r²SCAN", "before_relaxation": {"source": "a calculated one from the Alexandria database", "space_group": "I4/mmm", "cell": {"a": 4.009, "c": 17.409}, "sites": [["Y", "4e", 0, 0, 0.3241], ["Mg", "2a", 0, 0, 0], ["Se", "2b", 0, 0, 0.5], ["Se", "4e", 0, 0, 0.156]]}}, "values": {"formation_energy_eV_per_atom": -1.799, "energy_above_hull_meV_per_atom": 68, "cohesive_energy_eV_per_atom": 4.72, "band_gap_eV": 0.0, "states_at_fermi_level_per_eV_per_atom": 0.28, "unenhanced_sommerfeld_coefficient_mJ_per_K2_per_mol_of_atoms": 0.65, "density_g_per_cm3": 5.29, "volume_Å3_per_atom": 22.97, "magnetic_order": "none", "dimensions_of_bonding": 3, "is_polar": false, "nearest_neighbours_Å": {"Mg–Se": 2.7, "Y–Se": 2.84}, "neighbours": {"Y": "6 Se (4 at 2.84, 1 at 2.91 and 1 at 3.04 Å) [YSe₆ octahedron, angles 83 to 97°]", "Mg": "6 Se (2 at 2.70 and 4 at 2.82 Å) [MgSe₆ octahedron]", "Se1": "4 Mg at 2.82 Å and 2 Y at 3.04 Å", "Se2": "1 Mg at 2.70 Å and 5 Y (4 at 2.84 and 1 at 2.91 Å)"}, "shortest_distances_of_other_pairs_Å": {"Y–Y": 3.82, "Mg–Mg": 3.99}, "lowest_mixture_of_other_formulas": [{"formula": "Y5Se6", "space_group": "C2/m", "share_of_atoms": 0.733, "formation_energy_eV_per_atom": -2.145, "structure_is_from": "Alexandria"}, {"formula": "MgSe", "space_group": "P6_3mc", "share_of_atoms": 0.2, "formation_energy_eV_per_atom": -1.473, "structure_is_from": "the Materials Project"}, {"formula": "Mg", "share_of_atoms": 0.067}], "energy_above_that_mixture_meV_per_atom": 68}, "notes_on_the_results": {"notes": ["Through its 6 Se, Y shares edges with 8 Y and 4 Mg, and corners with 5 Y (Y–Se–Y 166 to 180°) and 1 Mg. Through its 6 Se, Mg shares edges with 8 Y and 4 Mg, and corners with 2 Y and 4 Mg (Mg–Se–Mg 180°).", "The MgSe in the mixture lies 11 meV per atom below a measured form, which is in space group Fm-3m (COD 9008673).", "No lower state came from starting with parallel spins."]}, "run_times": {"relaxation_and_ground_state": ["The learned potential PET-MAD, first guess at the structure, which DFT may not use (6 atoms): 18 s on 4 vCPUs (AMD EPYC).", "r²SCAN single point, 5 runs (6 atoms): from 7 s (243 k-points, light settings) to 13 s (675 k-points) on 4 vCPUs (AMD EPYC), summing to 48 s.", "r²SCAN relaxation (6 atoms, 243 k-points, 5 steps): 16 s on 4 vCPUs (AMD EPYC).", "r²SCAN single point with band energies (6 atoms, 400 k-points, bands at 157 k-points): 16 s on 4 vCPUs (AMD EPYC).", "Together these used 6.5 vCPU-minutes."]}}